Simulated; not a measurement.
{"formula": "MgRu2Sb2", "space_group": "I4/mmm", "property": "optical response and colour of a metal", "method": {"name": "r²SCAN", "program": "dft", "known_error": "In our tests on 21 metals, its reflectance near 633 nm missed the measured one by 4 percentage points in the median, but by 19 to 28 in copper, TiN and AuAl₂, and in an earlier test by 38 in VN."}, "notes": ["The spectrum is that of independent particles, without local fields or spin–orbit coupling. The free electrons' damping isn't calculated, but taken as 0.1 eV. The transitions between bands are smeared by 0.1 eV, and their lifetimes, which would smooth peaks and dips, are left out.", "A reflectance is a flat surface's at normal incidence, and the colour is that of its mirror reflection in daylight. They and ε are means over polarisations. The film is free-standing and has that mean ε, and the sunlight is AM1.5G. The sphere is far smaller than the wavelength, and a value for a range is a mean over photon energy. The dip is the lowest clear local minimum from 390 to 750 nm, and its place is only rough.", "The lowest plasmon is taken as the first energy at which ε₁ rises through zero with an ε₂ under 2, or under 5 if that zero is sharp. The strongest peak of energy loss can lie far higher. Over 8 eV ε₁ often grazes zero, so the plasmon can be many eV wide, and another zero could have counted. Its energy hasn't been tested against measurement."], "structure": {"cell": {"a": 4.422, "c": 10.698}, "sites": [["Mg", "2a", 0, 0, 0], ["Ru", "4d", 0, 0.5, 0.25], ["Sb", "4e", 0, 0, 0.3694]], "relaxed_in": "r²SCAN", "starting_structure": "a guess, made by putting other elements into a known structure and scaling its cell"}, "values": {"unscreened_plasma_energy_of_free_electrons_eV": 3.68, "least_unscreened_plasma_energy_over_polarisations_eV": 3.49, "polarisation_of_plasmon_and_onset": "along c", "lowest_plasmon_eV": 14.28, "interband_onset_eV": null, "reflectance_percent": {"450 nm": 37, "550 nm": 46, "633 nm": 51, "650 nm": 51}, "permittivity_at_633_nm": {"ε1": 3.9, "ε2": 20}, "dip_in_reflectance": {"wavelength_nm": 450, "reflectance_percent": 37}, "interband_ε2": {"0.5 eV": 18, "0.75 eV": 19, "1 eV": 17, "1.25 eV": 13, "1.5 eV": 15, "2 eV": 19, "3 eV": 9.7, "5 eV": 9.7}, "colour_CIELAB": {"L*": 73, "a*": 2, "b*": 10, "C*": 10}, "sunlight_absorbed_by_an_opaque_piece_percent": 53, "daylight_through_a_10_nm_film_percent": 29, "width_of_hyperbolic_range_eV": 0.0, "absorption_of_a_small_sphere_in_water_um2_per_um3": {"400 to 700 nm": 15, "700 to 1350 nm": 6.2}, "mean_interband_ε2_from_800_to_2500_nm": 16}, "ground_state": {"method": "r²SCAN", "program": "dft", "energy_above_hull_meV_per_atom": 311, "magnetic_order": "none"}, "notes_on_the_results": {"notes": ["The free electrons' plasma energy is 3.68 eV (3.5 across c and 4.0 along c). The plasmon is given for light polarised along c, where the crystal conducts best. That polarisation's ε₁ first rises through zero at 1.26 eV, but with an ε₂ of 11 that is too damped to count as a plasmon. The lowest zero that is sharp, or has little loss, is the plasmon at 14.28 eV.", "Up to 8 eV, the mean ε₂ of the transitions between bands has local peaks of 20 at 0.8 eV, 21 at 1.9 eV and 15 at 3.9 eV. For light polarised along c, the ε₂ of the transitions between bands is already over 1 at 0.3 eV, the lowest energy that is looked at, so no onset is given. A clear window, in which it stays under 1 just above the plasmon, is looked for only where the plasmon lies under 5 eV.", "At 633 nm, depending on the polarisation, it reflects 52% across c and 47% along c, a contrast of 5 points.", "The absorption of a small sphere of it in water has no strong, clear peak between 0.5 and 5 eV, but rises to 53 μm² per μm³ by 5 eV. The sphere's plasmon needs ε₁ near −3.5 and a small ε₂.", "From 3.83 eV to 4.58 eV, ε₁ is negative for one polarisation and positive for another, and that is the widest of several such stretches. But to count as hyperbolic it has to be larger in size than ε₂ in both, and no such range is 0.05 eV wide. Within that stretch it comes nearest at 4.18 eV, where ε is −2.0 + 12i across c and 3.3 + 19i along c."]}, "run_times": {"this_property": ["r²SCAN single point with independent-particle optics (5 atoms, 576 k-points, 78 bands, k·p interpolation between the k-points): 51 s on 4 vCPUs (AMD EPYC)."]}}